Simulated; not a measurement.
{"formula": "ZrO2", "space_group": "P4_2/nmc", "property": "the electronic and static permittivities, Born charges and optical vibrations at Γ", "method": {"name": "the dielectric response, starting from the crystal as relaxed in B3LYP", "program": "our DFT code", "run_in": "B3LYP", "as_run": ["Our DFT code calculated the response to a field and the vibrations at Γ by perturbation theory in B3LYP, for the relaxed crystal."], "by_quantity": ["birefringence: B3LYP, of the electrons alone, at long wavelengths; in size", "refractive index: B3LYP, of the electrons alone, at long wavelengths"], "in_general": "Perturbation theory gives the electronic permittivity and, except in most magnets, the Born charges. Where it can't take the ground state's functional, another stands in. Harmonic vibrations give the ions' part. Against measurements, r²SCAN's electronic permittivity was typically 5% off (HSE06's 2%), at worst 31% high or 66% low, and the top frequency 3%. Across 120 crystals, r²SCAN's static permittivity was typically 4% off below 20, and 21% above. Our DFT code gives the electrons' response and force constants. A repeat uses VASP. Our own scripts take slopes where runs give only forces or Berry phases, impose symmetry and sum rules, find the modes, and apply Gonze and Lee's formulas."}, "notes": ["Our DFT code calculated the response to a field and the vibrations at Γ by perturbation theory in B3LYP, for the relaxed crystal."], "structure": {"origin_choice": 2, "cell": {"a": 3.621, "c": 5.287}, "sites": [["Zr", "2a", 0.75, 0.25, 0.75], ["O", "4d", 0.25, 0.25, 0.0581]], "relaxed_in": "B3LYP", "starting_structure": "a calculated one from the Materials Project"}, "values": {"electronic_permittivity": 4.73, "static_permittivity": 84.2, "refractive_index": 2.175, "birefringence": 0.129, "lowest_optical_vibration_at_Γ_in_cm⁻¹": 75, "highest_vibration_at_Γ_without_the_longitudinal_shift_in_cm⁻¹": 638, "highest_vibration_at_Γ_with_the_longitudinal_shift_in_cm⁻¹": 752}, "notes_on_the_results": {"notes": ["Electronic permittivity ε∞, with the ions held: 4.92 in the plane of a and b and 4.36 along c, with a mean of 4.73. Well below the gap and above the vibrations, the mean gives a refractive index of 2.175, and the birefringence is 0.129, with the lower index for a field along c.", "Born charges in e, as means over directions: Zr +5.37 (principal values +4.79, +5.66 and +5.66), O −2.69 (principal values −3.66, −2.39 and −2.00).", "Static permittivity, with the ions free and the cell held: 117 in the plane of a and b and 17.7 along c, with a mean of 84.2. Of the 79.5 that the ions add to the mean, 69.8 comes from the vibration at 75 cm⁻¹ (kinetic energy 86% O and 14% Zr). The polar vibrations' mean frequency, weighted by what each adds and taken over inverse squares, is 79 cm⁻¹.", "Optical vibrations at Γ, without the longitudinal shift, in cm⁻¹: 75* (×2), 130 (×2), 287, 306, 320*, 429 (×2), 433* (×2), 593, 636 (×2), 638. Those marked * are infrared-active. The lowest one's kinetic energy is 86% O and 14% Zr, and the highest one's 100% O. With the field that a long polar wave brings, the highest frequency in any direction is 752 cm⁻¹, and that vibration's kinetic energy is 78% O and 22% Zr."]}, "run_times": {"this_calculation": ["Our DFT code, B3LYP DFPT Γ-point phonons with their ground state (6 atoms, 245 k-points): 2.4 min on 16 vCPUs (AMD EPYC).", "Our DFT code, B3LYP single point (6 atoms, 36 k-points): 5 s on 16 vCPUs (AMD EPYC).", "Our DFT code, B3LYP DFPT permittivity and Born charges with their ground state, 2 runs (6 atoms): 27 s (36 k-points) and 2.0 min (245 k-points) on 16 vCPUs.", "Together these used 78 vCPU-minutes."]}}